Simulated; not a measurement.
{"formula": "Ga27As26N", "space_group": "P1", "property": "point defect", "of": {"defect": "As vacancy", "site": ["As", "1a", 0.8742, 0.5021, 0.2193]}, "method": {"name": "r²SCAN supercell at one k-point, searched from several starting structures in PBEsol, corrected for its size, and set against HSE06's band edges", "program": "VASP 6.6.1, with our DFT code for the band edges and the permittivity, and pydefect 0.10.1 for the correction", "known_error": "Seven anion vacancies' levels were 0.6 eV from measured ones on average; formation energies were 0.5 eV off for Schottky and Frenkel pairs, nearly all in halides, and a like calculation of neutral oxygen vacancies was 0.8 eV off."}, "notes": ["Charges from +3 to −3 were calculated, in a supercell of 108 atoms whose images lie 13.8 Å apart. There, at one mean-value k-point, away from Γ, VASP relaxed 22 defect structures with PBEsol, and then, with r²SCAN, the best at each charge that the defect held. A relaxation stops, often at its first step in the second functional, once it is predicted to gain under 4 meV more in the first or 8 meV in the second, and that gain is counted. One that runs out of steps may have up to 50 meV left. The size correction (after Kumagai and Oba) uses a static permittivity of 14.1. Of three sites it is on the one that is lowest at a charge of +3, by 0.00 and 0.03 eV in PBEsol. Its other charges were started only there, and on another site its levels may differ. Of the 26 sites that As has, only three were calculated.", "But for a few atoms, the crystal's cell is nearly 27 copies of a smaller one. The smaller cell's bands and phonon branches are folded into this one's zone, so a gap may be direct, or a state or mode lie at Γ, only by that folding.", "N₂ is taken as no richer than at 1000 K and 1 bar, and all else is at 0 K.", "Only the nearest neighbours are listed, so longer bonds may be left out."], "structure": {"cell": {"a": 6.882, "b": 13.181, "c": 14.335, "alpha": 67.9, "beta": 85.42, "gamma": 85.01}, "sites": [["Ga", "1a", 0, 0, 0], ["Ga", "1a", 0.0177, 0.1609, 0.4059], ["Ga", "1a", 0.0405, 0.0774, 0.6989], ["Ga", "1a", 0.1148, 0.2237, 0.1156], ["Ga", "1a", 0.1475, 0.2975, 0.8168], ["Ga", "1a", 0.1812, 0.3713, 0.5194], ["Ga", "1a", 0.2198, 0.4449, 0.2231], ["Ga", "1a", 0.2599, 0.5225, 0.9256], ["Ga", "1a", 0.2938, 0.5942, 0.6295], ["Ga", "1a", 0.3386, 0.6636, 0.334], ["Ga", "1a", 0.3704, 0.7435, 0.0373], ["Ga", "1a", 0.4067, 0.8224, 0.7366], ["Ga", "1a", 0.4372, 0.8952, 0.4421], ["Ga", "1a", 0.482, 0.9686, 0.1477], ["Ga", "1a", 0.5194, 0.041, 0.8449], ["Ga", "1a", 0.573, 0.1292, 0.5289], ["Ga", "1a", 0.605, 0.1901, 0.2831], ["Ga", "1a", 0.6293, 0.2587, 0.9705], ["Ga", "1a", 0.6667, 0.3339, 0.6692], ["Ga", "1a", 0.7044, 0.3786, 0.3759], ["Ga", "1a", 0.7416, 0.4822, 0.0754], ["Ga", "1a", 0.7755, 0.5571, 0.7779], ["Ga", "1a", 0.8087, 0.6281, 0.4793], ["Ga", "1a", 0.8485, 0.6998, 0.1887], ["Ga", "1a", 0.8888, 0.7797, 0.8882], ["Ga", "1a", 0.9213, 0.8525, 0.5898], ["Ga", "1a", 0.9612, 0.9253, 0.2972], ["As", "1a", 0.0252, 0.804, 0.0298], ["As", "1a", 0.0615, 0.8817, 0.7291], ["As", "1a", 0.0897, 0.9627, 0.4333], ["As", "1a", 0.1371, 0.0294, 0.1391], ["As", "1a", 0.1745, 0.1032, 0.8408], ["As", "1a", 0.2103, 0.1797, 0.5378], ["As", "1a", 0.2466, 0.2488, 0.259], ["As", "1a", 0.2868, 0.3262, 0.9562], ["As", "1a", 0.3226, 0.3991, 0.6586], ["As", "1a", 0.368, 0.4664, 0.363], ["As", "1a", 0.3983, 0.5482, 0.066], ["As", "1a", 0.4342, 0.6257, 0.7666], ["As", "1a", 0.4671, 0.6983, 0.4716], ["As", "1a", 0.5096, 0.7718, 0.1768], ["As", "1a", 0.5456, 0.8452, 0.8783], ["As", "1a", 0.5833, 0.927, 0.577], ["As", "1a", 0.6216, 0.9983, 0.2883], ["As", "1a", 0.6572, 0.0671, 0.9875], ["As", "1a", 0.6947, 0.1435, 0.6832], ["As", "1a", 0.7669, 0.2855, 0.1136], ["As", "1a", 0.8032, 0.3612, 0.8104], ["As", "1a", 0.836, 0.4308, 0.5079], ["As", "1a", 0.8742, 0.5021, 0.2193], ["As", "1a", 0.9155, 0.5848, 0.917], ["As", "1a", 0.9494, 0.6567, 0.6188], ["As", "1a", 0.9932, 0.7295, 0.3248], ["N", "1a", 0.7264, 0.2146, 0.3984]], "relaxed_in": "r²SCAN", "starting_structure": "a calculated one from the Open Quantum Materials Database"}, "values": {"host_band_gap_eV": 1.07, "stable_charges": [1, -1], "transition_levels": [{"charges": "+1/-1", "above_valence_band_eV": 0.61, "below_conduction_band_eV": 0.46}], "formation_energy_with_fermi_level_at_valence_band_top_eV": {"+3": 2.11, "+2": 2.21, "+1": 1.97, "0": 2.69, "-1": 3.18, "-2": 4.37, "-3": 5.32}, "formation_energy_with_fermi_level_in_mid_gap_eV": 2.5, "growth_for_these_energies": {"favours_the_defect": "most", "chemical_potentials_from_elements_at_0_K_eV": {"As": -0.91}, "in_equilibrium_with": ["the phases into which the crystal would decompose, in its place", "elemental Ga", "solid GaAs from the Materials Project"]}, "opposite_growth": {"chemical_potentials_from_elements_at_0_K_eV": {"As": -0.63}, "in_equilibrium_with": ["the phases into which the crystal would decompose, in its place", "N₂ gas at 1000 K and 1 bar", "solid GaAs from the Materials Project", "solid GaN from the Materials Project"], "adds_to_formation_energy_eV": 0.28}, "capture_of_a_carrier": {"charge_before": 0, "captures": "electron", "zero_phonon_line_eV": 0.58, "relaxation_energy_eV": 0.55, "mean_phonon_energy_meV": 16, "huang_rhys_factor": 35.3, "classical_barrier_to_nonradiative_capture_eV": 0.0, "emission_peak_if_radiative_eV": null, "emission_width_at_300_K_eV": null}}, "ground_state": {"method": "r²SCAN", "program": "our DFT code", "energy_above_hull_meV_per_atom": 28, "magnetic_order": "none"}, "notes_on_the_results": {"notes": ["Aligned by the mean electrostatic potential, HSE06's valence-band top lies 0.16 eV below r²SCAN's, and its conduction-band bottom 0.25 eV above r²SCAN's, whose gap is 0.65 eV with the supercell's settings. Unless it is said below, a deep level stays put while those edges move, so its depth changes by that edge's shift.", "The level (+1/−1) takes more than one electron at once (negative U), and there the charge 0 lies 0.12 eV higher.", "At a charge of +1, its 4 nearest Ga (at first 2.43 to 2.49 Å away) move by up to 0.5 Å outwards and 0.5 Å inwards. At a charge of −1, its 4 nearest Ga (at first 2.43 to 2.49 Å away) move by 0.3 to 0.5 Å inwards.", "At a charge of −3 it or the atoms near it can rearrange, but the best such structure that was found misses being stable by 0.01 eV where it comes nearest: one Ga atom nearby moves 2.0 Å, into the empty site, and then has 3 Ga at 2.44 to 2.50 Å.", "These energies put the crystal 28 meV per atom above its competing phases of other formulas, which is within the functional's error, so it is taken as level with them, which narrows the chemical potentials' range or fixes them.", "At a charge of 0 the defect can capture an electron from the conduction-band bottom, which frees 0.58 eV. The atoms then move, by 7.5 amu^½ Å in mass-weighted distance, and give 0.55 eV to phonons, so the emission peaks at 0.03 eV. Of that relaxation, 0.03 eV is the correction for the cell's size, mostly for the ions' polarisation beyond it. The motion and its forces are only those within the cell. By the forces that set off that motion, the phonons' mean energy is 16 meV, and so the Huang–Rhys factor is 35. That makes the band 0.22 eV wide at half its height in the cold, and 0.40 eV at 300 K. The two states' parabolas cross 0.00 eV up, which is the classical barrier to capture without light. Any error in HSE06's gap passes into these energies. This capture is at the level (0/−1), 0.48 eV above the valence-band top and 0.58 eV below the conduction-band bottom. That isn't among the levels above, since the state at a charge of 0 misses being stable by 0.12 eV where it comes nearest. In that state, with one unpaired electron and 30% of the atoms' spin on one Ga, its 4 nearest Ga (at first 2.43 to 2.49 Å away) move by up to 0.5 Å inwards. Stiff modes rule the phonons' mean energy, so the Huang–Rhys factor is a lower bound. By these energies so much of what the capture frees goes to phonons that it would hardly give light, so its peak and width are only for information. In our tests in GaN, this method's emission peaks were 0.15 to 0.9 eV too low.", "The remaining notes are on the crystal's structure and ground state.", "At its size, the gap in r²SCAN is typically 20 to 40% too narrow, by our tests, and can be under half the real one."]}, "run_times": {"this_property": ["Our DFT code, r²SCAN single point (54 atoms, 12 k-points): 3.2 min on 4 vCPUs (Intel Xeon Platinum 8375C).", "Our DFT code, HSE06 single point (54 atoms, 4 k-points): 11 min on 32 vCPUs (AMD EPYC).", "Our DFT code, r²SCAN single point with band energies (54 atoms, 20 k-points, bands at 4 k-points): 61 s on 16 vCPUs (AMD EPYC).", "Our DFT code, r²SCAN DFPT Γ-point phonons, permittivity and Born charges with their ground state (54 atoms, 36 k-points, further k-points of its own for the field's response): 2.4 h on 16 vCPUs (AMD EPYC).", "pydefect, finite-size charge corrections, 27 runs: 2 to 3 s each on 4 vCPUs, summing to 57 s.", "Its runs, timed or not, include those on the perfect crystal, and any on an element, but not those behind its hull of competing phases."]}}